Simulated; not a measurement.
{"formula": "BaSr3Al8", "space_group": "P3m1", "property": "relaxed structure and formation energy", "method": {"name": "r²SCAN", "program": "dft", "known_error": "On alloys and other crystals with few anions or none in our tests, it missed measured formation enthalpies by 0.05 eV per atom and volumes by 1.5% on average. Its competing phases and elements may have used any of our builds. Put on one zero, their energies agreed within 0.13 meV per atom in nine of ten, but about one magnetic run in fifty ended in another state."}, "notes": ["A learned potential took the relaxation's first steps, and DFT finished it. No distortion of lower symmetry was looked for, except any that an order of spins or orbitals brings, so the crystal may be unstable against one.", "The hull is built from a list of measured and predicted phases of these elements, in the same method. Most of those were relaxed by a learned potential and then loosely by DFT, which in a few left the potential's cell as it was.", "The states at the Fermi level are averaged over about 0.1 eV.", "A label such as Sr1 counts that element's sites, in the structure's order.", "The formation energy is relative to bcc Ba, fcc Sr (ferromagnetic in r²SCAN, unlike the real metal; the moments lower that metal by about 8 meV per Sr atom) and fcc Al."], "caution": "Some of these results are doubtful; see the notes after them.", "values": {"formation_energy_eV_per_atom": -0.242, "energy_above_hull_meV_per_atom": 59, "cohesive_energy_eV_per_atom": 3.25, "band_gap_eV": 0.0, "states_at_fermi_level_per_eV_per_atom": 0.43, "unenhanced_sommerfeld_coefficient_mJ_per_K2_per_mol_of_atoms": 1.01, "density_g_per_cm3": 3.51, "volume_Å3_per_atom": 24.3, "magnetic_order": "none", "dimensions_of_bonding": 3, "is_polar": true, "nearest_neighbours_Å": {"Al–Al": 2.88, "Sr–Al": 3.41, "Ba–Al": 3.47}, "neighbours": {"Ba": "12 Al (9 at 3.47 and 3 at 3.53 Å) and 4 Sr (1 at 3.52 and 3 at 3.64 Å)", "Sr1": "12 Al (6 at 3.41 and 6 at 3.48 Å), 1 Ba at 3.52 Å and 3 Sr at 3.66 Å", "Sr2": "12 Al (6 at 3.42, 3 at 3.46 and 3 at 3.47 Å) and 4 Sr (1 at 3.53 and 3 at 3.66 Å)", "Sr3": "12 Al (6 at 3.47, 3 at 3.48 and 3 at 3.53 Å), 1 Sr at 3.53 Å and 3 Ba at 3.64 Å", "Al1": "6 Al (3 at 2.88 and 3 at 2.96 Å) and 6 Sr (3 at 3.47 and 3 at 3.48 Å) [icosahedron]", "Al2": "6 Al (3 at 2.97 and 3 at 3.01 Å), 3 Ba at 3.47 Å and 3 Sr at 3.48 Å [icosahedron]", "Al3": "6 Al at 2.93 to 2.98 Å, 4 Sr (2 at 3.41, 1 at 3.46 and 1 at 3.53 Å) and 2 Ba at 3.47 Å [icosahedron]", "Al4": "6 Al at 2.88 to 3.01 Å, 5 Sr (2 at 3.42, 2 at 3.47 and 1 at 3.48 Å) and 1 Ba at 3.53 Å [icosahedron]"}, "lowest_mixture_of_other_formulas": [{"formula": "BaSr4Al9", "space_group": "R-3m", "share_of_atoms": 0.778, "formation_energy_eV_per_atom": -0.304, "structure_is_from": "OQMD"}, {"formula": "BaAl4", "space_group": "I4/mmm", "share_of_atoms": 0.139, "formation_energy_eV_per_atom": -0.28, "structure_is_from": "the Materials Project"}, {"formula": "SrAl2", "space_group": "Imma", "share_of_atoms": 0.083, "formation_energy_eV_per_atom": -0.3, "structure_is_from": "the Materials Project"}], "energy_above_that_mixture_meV_per_atom": 59}, "structure": {"cell": {"a": 5.912, "c": 9.636}, "sites": [["Ba", "1a", 0, 0, 0], ["Sr", "1a", 0, 0, 0.3654], ["Sr", "1b", "1/3", "2/3", 0.5012], ["Sr", "1b", "1/3", "2/3", 0.8673], ["Al", "1c", "2/3", "1/3", 0.4381], ["Al", "1c", "2/3", "1/3", 0.9366], ["Al", "3d", 0.4988, 0.5012, 0.1882], ["Al", "3d", 0.8332, 0.1668, 0.6796]], "relaxed_in": "r²SCAN", "before_relaxation": {"source": "a calculated one from the Alexandria database", "space_group": "P3m1", "cell": {"a": 5.946, "c": 9.589}, "sites": [["Ba", "1a", 0, 0, 0], ["Sr", "1a", 0, 0, 0.3651], ["Sr", "1b", "1/3", "2/3", 0.5005], ["Sr", "1b", "1/3", "2/3", 0.8678], ["Al", "1c", "2/3", "1/3", 0.4363], ["Al", "1c", "2/3", "1/3", 0.9383], ["Al", "3d", 0.4973, 0.5027, 0.1879], ["Al", "3d", 0.8348, 0.1652, 0.6794]]}}, "notes_on_the_results": {"notes": ["Another structure of this formula, one from Alexandria in space group R3m, lies 22 meV per atom below the crystal. That structure has a formation energy of −0.263 eV per atom and 24.1 Å³ per atom, and is listed with 12 atoms in its primitive cell. On its own mesh of k-points, that structure's gap is zero in r²SCAN.", "No moments survive from a start with parallel spins."]}, "run_times": {"relaxation_and_ground_state": ["The learned potential PET-MAD, first guess at the structure, which DFT may not use (12 atoms): 19 s on 4 vCPUs (AMD EPYC).", "r²SCAN single point, 3 runs (12 atoms): from 14 s (144 k-points, light settings) to 29 s (144 k-points, spin-polarised, light settings) on 4 vCPUs (Intel Xeon), summing to 71 s.", "r²SCAN single point (12 atoms, 450 k-points): 7 s on 16 vCPUs (AMD EPYC).", "r²SCAN relaxation, 2 runs (12 atoms, 5 steps): 9 s (196 k-points) and 11 s (450 k-points) on 16 vCPUs (AMD EPYC).", "r²SCAN single point with band energies (12 atoms, 196 k-points, bands at 125 k-points): 9 s on 16 vCPUs (AMD EPYC).", "Together these used 16 vCPU-minutes."]}}